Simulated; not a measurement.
{"material": "amorphous SiO₂/largely crystalline HfO₂ with an oxide layer of 50% Ce and 50% Zr", "family": "dipole layers between amorphous silica and largely crystalline hafnia", "design": {"dopant": "Ce", "codopant": "Zr", "share": 50}, "added_cations_1e14_per_cm2": {"Ce": 3.63, "Zr": 3.63}, "method": "Learned potentials made this structure. NEP89 quenched the two films, and PET-MAD relaxed them, and then, with every mass set to 25 u, melted the middle of the stack at 5000 K, held it at 3200 K for 4.5 ps, cooled it to 1400 K in 9 ps and then to 100 K, and relaxed it. r²SCAN at 500 eV (PAW, Γ point, dipole correction) then relaxed it for up to 12 steps, towards 0.12 eV/Å. Atoms tagged 0 stayed where the potentials put them, and those tagged 2 moved as one body. The undoped stacks' and crystalline oxides' values were calculated beforehand in the DFT code, with the same PAW files. A threshold shift is the vacuum step of a blank, which is the same stack with a layer of HfO₂, less this stack's.", "check_against_measurements": "This method missed its check: for six elements, differences between mean shifts were 0.32 V off, where 0.25 was allowed and predicting no change gives 0.44. That supports a large change's direction, and not its size. The other quantities are unchecked. No measured shift was compared for Ce. No measured shift was compared for Zr.", "limits": "There is no silicon channel, gate metal or fixed charge, and the layer was put at the interface by hand. The potentials have no explicit long-range electrostatics. PET-MAD's energies favour large dipoles more than r²SCAN's do, so it probably exaggerates differences between layers. The slab's free faces can set its gap. The melt's height is fixed by an assumed volume for each oxide, which the added thickness mostly repeats.", "note": "This is one small glass. Its step scatters from glass to glass by 0.6 to 1.2 V, depending on the layer, so only the mean of many is a prediction. A state's shares are as the DFT code divides it among the atoms, and another division would give other shares.", "zero_of_the_shifts": "The blank only adds HfO₂ to HfO₂, which should shift nothing, yet its vacuum step lies 0.26 ± 0.05 V from that of the stack with no layer, for an unknown cause. So the zero of these shifts is unsure by about that much, and those from the blank were mostly more negative than the measured ones.", "threshold_shift_of_all_cells_V": {"mean": -0.404, "standard_error": 0.06, "cells": 124, "mean_from_the_stack_with_no_layer": -0.144}, "r2SCAN": {"vacuum_step_hafnia_less_silica_eV": -2.421, "slab_gap_eV": 1.733, "highest_filled_state_shares": {"Si": 0.0, "O": 0.88, "Hf": 0.01, "Zr": 0.02, "Ce": 0.08}, "lowest_empty_state_shares": {"Si": 0.0, "O": 0.05, "Hf": 0.0, "Zr": 0.0, "Ce": 0.95}, "threshold_shift_V": 0.728, "largest_force_left_eV_per_angstrom": 0.115, "dopants": {"Ce": {"effective_coordination_number": 4.81, "oxygen_bond_angstrom": 2.22, "share_of_its_oxygens_on_Si": 0.31, "share_of_its_oxygens_on_Hf": 0.25}, "Zr": {"effective_coordination_number": 5.49, "oxygen_bond_angstrom": 2.09, "share_of_its_oxygens_on_Si": 0.21, "share_of_its_oxygens_on_Hf": 0.47}}, "Si_O_Si_bridges": 42, "oxygens_on_one_Si": 12, "O_O_bonds": 0}, "structure_from_the_learned_potentials": {"cell_angstrom": [10.5, 10.5, 29.0], "elements": "Si O O O O O Si O O O O O Si Si O Si O O O Si O O O Si O Si Si Si O O Si Si O Si Si Si O O O Si Si O Si O O Si O O O O O Si O Si O O O O Si O Si O Si O O O O O O O O O O O O O O O Hf Hf O O O O O Hf Hf Hf Hf O O O O O O O Hf O Hf Hf O Hf O Hf Hf O O O O O Hf O O O O O O Hf O O O Hf O O Hf Hf O Hf O O Hf O Hf Hf O Hf O O O O O O Hf Hf O Zr O O Ce Zr O Ce O O O Ce O O Zr O O O Zr O O O O Ce", "tags": "110111110011111110000100100001110110001000001000001010101010001011100111111222121221212111212211212222212221112112122112121111122212212211122211111111111111111111111111", "positions_angstrom": [[9.383, 2.857, 11.159], [1.815, 5.398, 10.172], [5.498, 1.942, 7.618], [5.416, 7.911, 11.745], [7.44, 0.17, 13.833], [3.547, 7.474, 9.975], [2.378, 6.62, 9.275], [1.393, 2.039, 13.846], [8.62, 5.064, 6.518], [3.021, 6.167, 7.824], [3.584, 1.326, 12.363], [8.699, 1.781, 12.169], [4.789, 8.439, 10.364], [7.212, 1.414, 12.79], [4.321, 5.725, 12.82], [8.393, 6.453, 13.208], [6.287, 5.547, 11.035], [2.45, 4.68, 5.615], [6.457, 4.384, 7.847], [3.416, 8.642, 6.079], [3.221, 0.674, 7.258], [8.187, 5.886, 9.084], [1.993, 8.897, 6.875], [6.089, 3.212, 6.796], [8.758, 5.03, 13.919], [8.752, 9.887, 7.14], [2.376, 6.126, 6.31], [6.188, 8.374, 7.63], [5.011, 3.895, 5.792], [4.043, 1.736, 9.762], [1.378, 4.752, 11.606], [4.54, 0.935, 11.117], [9.232, 0.253, 5.841], [7.835, 5.376, 10.578], [2.723, 8.891, 18.832], [0.744, 7.982, 7.402], [3.233, 3.182, 7.611], [9.786, 8.64, 7.313], [1.09, 7.571, 8.932], [7.53, 5.58, 7.634], [8.826, 3.444, 6.419], [0.48, 1.343, 7.458], [0.002, 1.269, 5.899], [3.533, 9.895, 5.049], [1.329, 5.876, 12.764], [3.462, 3.5, 6.011], [7.404, 2.807, 5.948], [4.726, 8.61, 7.012], [8.807, 0.345, 8.46], [3.287, 2.171, 5.105], [6.775, 6.606, 13.463], [3.953, 1.818, 8.16], [9.208, 0.31, 18.375], [2.821, 0.724, 5.652], [2.509, 3.648, 11.978], [9.991, 2.781, 5.492], [6.096, 1.127, 11.599], [9.069, 2.975, 7.961], [5.646, 6.403, 12.278], [6.768, 6.92, 7.212], [9.789, 1.638, 8.518], [0.836, 6.633, 6.472], [2.735, 2.496, 13.097], [7.237, 9.408, 6.966], [4.256, 9.915, 10.673], [10.16, 1.952, 10.038], [10.49, 3.915, 11.64], [3.229, 7.18, 5.398], [1.272, 0.677, 5.138], [8.681, 6.317, 11.614], [8.167, 3.792, 10.64], [5.967, 8.485, 9.229], [0.833, 2.612, 17.985], [9.235, 5.369, 20.292], [10.344, 0.618, 15.701], [10.283, 5.37, 23.902], [2.226, 5.376, 23.941], [7.794, 3.628, 22.133], [2.619, 1.728, 18.673], [1.078, 0.12, 23.522], [3.624, 3.259, 14.259], [10.32, 3.62, 21.945], [2.227, 8.87, 23.941], [6.492, 5.398, 20.098], [5.028, 5.382, 23.883], [10.456, 0.311, 19.9], [3.658, 8.875, 22.407], [0.01, 3.465, 19.723], [2.961, 5.522, 18.407], [3.909, 8.899, 20.03], [5.029, 1.881, 23.885], [1.127, 5.138, 19.282], [10.32, 7.122, 21.945], [5.069, 7.127, 21.924], [2.7, 1.874, 16.531], [3.67, 3.55, 18.451], [8.911, 5.378, 22.429], [9.568, 8.817, 20.081], [8.91, 1.878, 22.429], [1.078, 7.123, 23.524], [7.796, 7.13, 22.134], [6.319, 0.13, 23.517], [5.028, 8.879, 23.881], [6.901, 10.348, 15.746], [1.08, 3.622, 23.524], [2.54, 0.122, 22.123], [5.068, 3.625, 21.928], [4.205, 0.541, 18.234], [6.776, 10.473, 18.027], [3.924, 5.397, 20.24], [6.32, 3.629, 23.516], [1.248, 1.898, 20.278], [8.976, 3.612, 18.406], [7.468, 5.38, 23.946], [6.488, 1.88, 19.866], [2.542, 3.625, 22.126], [10.283, 8.878, 23.901], [8.146, 8.909, 18.353], [9.149, 1.895, 20.315], [2.23, 1.871, 23.941], [3.978, 1.884, 20.344], [6.32, 7.13, 23.513], [6.596, 8.936, 20.032], [1.236, 4.531, 15.503], [5.554, 7.186, 19.846], [7.871, 5.331, 18.546], [9.462, 6.909, 18.172], [3.659, 1.874, 22.409], [7.47, 1.881, 23.951], [7.792, 0.131, 22.135], [5.241, 3.628, 19.826], [7.468, 8.881, 23.947], [3.658, 5.377, 22.409], [5.408, 0.16, 19.721], [2.54, 7.125, 22.122], [8.91, 8.88, 22.428], [3.061, 8.884, 17.281], [1.725, 10.168, 19.076], [4.082, 7.331, 15.014], [5.067, 0.128, 21.928], [10.288, 1.872, 23.898], [10.318, 0.118, 21.942], [0.057, 6.893, 19.804], [7.809, 1.912, 18.326], [5.768, 4.597, 15.486], [0.762, 2.45, 15.768], [4.959, 0.518, 15.385], [8.488, 9.122, 16.399], [2.805, 5.646, 14.328], [3.798, 9.33, 15.527], [2.106, 9.552, 14.514], [10.026, 5.86, 15.769], [5.853, 8.62, 16.003], [6.745, 2.704, 13.651], [9.466, 3.403, 15.812], [0.055, 9.312, 14.875], [6.906, 7.19, 18.23], [6.439, 3.769, 18.172], [7.624, 3.752, 15.111], [7.16, 1.933, 16.347], [7.82, 5.548, 16.468], [3.616, 5.276, 16.513], [5.494, 6.543, 16.298], [9.274, 7.516, 14.028], [1.915, 7.487, 19.11], [0.934, 7.297, 15.656], [4.495, 6.854, 18.166], [4.599, 2.746, 16.095]]}, "structure_after_r2SCAN": {"cell_angstrom": [10.5, 10.5, 29.0], "elements": "Si O O O O O Si O O O O O Si Si O Si O O O Si O O O Si O Si Si Si O O Si Si O Si Si Si O O O Si Si O Si O O Si O O O O O Si O Si O O O O Si O Si O Si O O O O O O O O O O O O O O O Hf Hf O O O O O Hf Hf Hf Hf O O O O O O O Hf O Hf Hf O Hf O Hf Hf O O O O O Hf O O O O O O Hf O O O Hf O O Hf Hf O Hf O O Hf O Hf Hf O Hf O O O O O O Hf Hf O Zr O O Ce Zr O Ce O O O Ce O O Zr O O O Zr O O O O Ce", "tags": "110111110011111110000100100001110110001000001000001010101010001011100111111222121221212111212211212222212221112112122112121111122212212211122211111111111111111111111111", "positions_angstrom": [[9.512, 2.871, 11.157], [1.884, 5.47, 10.293], [5.498, 1.942, 7.618], [5.452, 7.929, 11.75], [7.663, 0.044, 13.694], [3.588, 7.484, 9.964], [2.402, 6.632, 9.283], [1.632, 2.004, 13.821], [8.62, 5.064, 6.518], [3.021, 6.167, 7.824], [3.754, 1.275, 12.327], [8.793, 1.841, 12.181], [4.836, 8.428, 10.35], [7.331, 1.332, 12.745], [4.631, 5.608, 12.734], [8.642, 6.413, 13.093], [6.509, 5.662, 10.929], [2.45, 4.68, 5.615], [6.457, 4.384, 7.847], [3.416, 8.642, 6.079], [3.221, 0.674, 7.258], [8.331, 5.909, 8.997], [1.993, 8.897, 6.875], [6.089, 3.212, 6.796], [8.908, 4.932, 13.727], [8.752, 9.887, 7.14], [2.376, 6.126, 6.31], [6.188, 8.374, 7.63], [5.011, 3.895, 5.792], [4.103, 1.745, 9.76], [1.516, 4.736, 11.702], [4.672, 0.914, 11.055], [9.232, 0.253, 5.841], [8.047, 5.422, 10.494], [3.136, 8.781, 18.728], [0.744, 7.982, 7.402], [3.233, 3.182, 7.611], [9.786, 8.64, 7.313], [1.103, 7.562, 8.935], [7.53, 5.58, 7.634], [8.826, 3.444, 6.419], [0.48, 1.343, 7.458], [0.002, 1.269, 5.899], [3.533, 9.895, 5.049], [1.469, 5.73, 12.989], [3.462, 3.5, 6.011], [7.404, 2.807, 5.948], [4.726, 8.61, 7.012], [8.807, 0.345, 8.46], [3.287, 2.171, 5.105], [7.044, 6.68, 13.34], [3.953, 1.818, 8.16], [9.595, 0.163, 18.304], [2.821, 0.724, 5.652], [2.706, 3.662, 12.001], [9.991, 2.781, 5.492], [6.237, 1.074, 11.529], [9.069, 2.975, 7.961], [5.874, 6.439, 12.208], [6.768, 6.92, 7.212], [9.789, 1.638, 8.518], [0.836, 6.633, 6.472], [2.959, 2.459, 13.06], [7.237, 9.408, 6.966], [4.323, 9.913, 10.618], [10.22, 1.942, 10.024], [10.667, 3.85, 11.684], [3.229, 7.18, 5.398], [1.272, 0.677, 5.138], [8.95, 6.338, 11.502], [8.343, 3.841, 10.611], [6.018, 8.462, 9.233], [1.171, 2.376, 17.948], [9.668, 5.244, 20.19], [10.843, 0.454, 15.767], [10.765, 5.262, 23.801], [2.708, 5.267, 23.84], [8.276, 3.519, 22.032], [3.048, 1.625, 18.608], [1.56, 0.012, 23.42], [3.912, 3.166, 14.2], [10.802, 3.511, 21.843], [2.709, 8.761, 23.84], [6.928, 5.287, 19.974], [5.509, 5.273, 23.782], [10.897, 0.217, 19.792], [4.14, 8.766, 22.305], [0.423, 3.359, 19.637], [3.359, 5.408, 18.329], [4.339, 8.803, 19.904], [5.511, 1.773, 23.783], [1.522, 5.029, 19.155], [10.802, 7.013, 21.844], [5.551, 7.018, 21.823], [3.092, 1.817, 16.47], [4.072, 3.447, 18.399], [9.393, 5.269, 22.328], [10.011, 8.718, 20.006], [9.392, 1.769, 22.327], [1.56, 7.014, 23.422], [8.278, 7.021, 22.032], [6.801, 0.021, 23.415], [5.51, 8.77, 23.779], [7.278, 10.224, 15.644], [1.561, 3.513, 23.422], [3.022, 0.013, 22.022], [5.55, 3.516, 21.827], [4.657, 0.508, 18.109], [7.167, 10.353, 17.909], [4.368, 5.307, 20.143], [6.802, 3.52, 23.415], [1.695, 1.814, 20.226], [9.396, 3.496, 18.276], [7.95, 5.271, 23.845], [6.935, 1.759, 19.768], [3.024, 3.516, 22.025], [10.765, 8.769, 23.799], [8.564, 8.777, 18.24], [9.588, 1.793, 20.211], [2.711, 1.762, 23.84], [4.432, 1.758, 20.253], [6.802, 7.021, 23.412], [7.034, 8.799, 19.898], [1.633, 4.467, 15.682], [5.965, 7.066, 19.721], [8.294, 5.203, 18.425], [9.809, 6.843, 18.101], [4.141, 1.766, 22.308], [7.952, 1.772, 23.85], [8.274, 0.022, 22.033], [5.674, 3.506, 19.72], [7.949, 8.772, 23.846], [4.14, 5.268, 22.307], [5.844, 0.047, 19.596], [3.021, 7.016, 22.02], [9.392, 8.772, 22.326], [3.449, 8.84, 17.174], [2.176, 10.078, 19.012], [4.445, 7.18, 14.967], [5.549, 0.019, 21.826], [10.769, 1.763, 23.796], [10.8, 0.009, 21.841], [0.456, 6.794, 19.693], [8.237, 1.779, 18.225], [6.126, 4.51, 15.383], [1.099, 2.319, 15.769], [5.321, 0.41, 15.313], [8.865, 9.038, 16.282], [3.242, 5.444, 14.314], [4.185, 9.189, 15.403], [2.53, 9.393, 14.358], [10.398, 5.705, 15.518], [6.233, 8.502, 15.871], [6.812, 2.531, 13.71], [9.844, 3.304, 15.566], [0.468, 9.178, 14.781], [7.262, 7.048, 18.058], [6.837, 3.636, 18.059], [7.942, 3.63, 14.988], [7.597, 1.799, 16.247], [8.238, 5.378, 16.359], [4.042, 5.154, 16.461], [5.9, 6.438, 16.252], [9.589, 7.392, 13.94], [2.311, 7.395, 19.014], [1.15, 7.344, 15.716], [4.844, 6.797, 18.076], [5.004, 2.566, 15.983]]}, "run_times": ["melt and quench of 2 cells with the learned potential PET-MAD, 64 runs (168 atoms): 3,961 to 6,236 s each on 4 vCPUs (AMD EPYC, Intel Xeon).", "r²SCAN relaxation, 126 runs (168 atoms): 419 to 7,261 s each on 16 vCPUs (AMD EPYC, Intel Xeon).", "HSE06 single point, 4 runs (168 atoms): 572 to 2,660 s each on 16 vCPUs (AMD EPYC, Intel Xeon).", "r²SCAN relaxation, with no result as it passed its time limit: 21,604 s on 16 vCPUs (AMD EPYC)."]}